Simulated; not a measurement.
{"case": "C in place of Si at the interface of C49-TiSi₂(021) on Si(110)", "method": "The results below are calculated by density functional theory, and not measured. Each follows the name of its functional. The learned potential PET-MAD relaxed 303 starting structures. From its lowest and undistorted sites, r²SCAN in our DFT code (PAW, 500 eV, Gaussian smearing of 0.1 eV) relaxed 24 to 0.02 eV/Å on a shifted 3×3 k-mesh, and gave the listed sites' values on 5×5. The slab has a dipole correction. Its two ends are held, at the distance that PET-MAD's relaxation or else the clean cell gave, unless r²SCAN's stress across it was over 0.3 GPa and so reset that. HSE06, also in our DFT code, ran on the whole cell at r²SCAN's structures. Its value is its difference from r²SCAN on 3×3, added to r²SCAN's. Taking that on 2×2 instead moves the energies and shifts that are given by up to 0.01 eV. For 5 of HSE06's sites our DFT code warned that a state with a gap or unpaired electrons might lie lower, which wasn't pursued. Band edges are the bulk crystal's in the same functional, placed in the cell by the potential at its atoms. For the lower density, only each region's lowest site, and any undistorted rival of a distorted one, were relaxed again by r²SCAN in a wider cell, with spin where they had it and values on 2×3. The meshes leave a change of under about 0.03 eV between the densities unresolved. A site has spin only where a moment is given. Nothing has spin–orbit coupling.", "check_against_measurements": "This method failed its check against measurements: r²SCAN missed 14 segregation and partition energies at silicides and germanides by 0.46 eV (root mean square), against 0.28 eV for guessing zero, though nearly all of those rest on one study each and about half weren't at equilibrium. Its shifts at the lowest site missed 22 measured changes in the effective barrier, mostly at unknown densities of dopant, by 0.26 eV, against 0.29 eV for guessing no change, and had the right sign for only 11 of the 15 that were 0.1 eV or more. No measurement tested the segregation energy from the semiconductor's interior, which site is lowest, the barriers themselves, or any value in HSE06 or at the lower density.", "numerical_checks": "In 24 cases at contacts, r²SCAN single points in VASP came within 0.08 eV of our DFT code's for one segregation energy each and any shift, and a finer k-mesh moved those by up to 0.04 eV. A longer search found no lower site for that energy but for a form of Se in Si that only a dense sheet can take. A slab thinner by a fifth moved four dopants' energies at one contact by up to 0.07 eV from the semiconductor's interior and 0.13 eV from the metal's.", "limits": "This is one ordered interface at 0 K, with one dopant atom in each cell. It has no steps, dislocations, vacancies, clusters or second phases, which can dominate a real sample, and nothing tests whether so much of the dopant would dissolve.", "interface": "Calculated figures here are r²SCAN's, unless another method is named. C49-TiSi₂ (space group Cmcm, with a = 3.53, b = 13.52 and c = 3.57 Å before straining) is laid with its (021) face on Si(110), and its [−1 0 0] direction along the semiconductor's [0 0 1]. The semiconductor has r²SCAN's own lattice, and the contact is strained to fit it, by +2.9% along that direction and +0.8% across it. That leaves it under a mean tension of 3.5 GPa, which a relaxed film lacks. That stress lowers a dopant's energy inside the contact by about 0.11 eV for each 5 Å³ that it adds, and does the opposite for one that shrinks the crystal. This orientation was picked because it fits a small cell, and needn't be the one in which a real film grows. The Si ends in a plane of 8 Si. The next plane has 1 Si, and the one over it 3 Si. The bonds from the semiconductor to the contact, up to 1.2 times the sum of the covalent radii, are 12 Si–Ti of 2.58 to 3.14 Å and 5 Si–Si of 2.30 to 2.45 Å. The slab has 29 Å of the semiconductor under 16 Å of the contact. The contact's far face is held on the strained crystal's sites, and is bare. Hydrogen closes every bond of the semiconductor's far face. The learned potential PET-MAD searched over where each crystal ends and how the two lie, with single atoms of Ti and Si added or removed, and r²SCAN relaxed 10 of its lowest structures. The lowest of those was taken. Short anneals with that potential then found no lower arrangement of the same atoms. The search may have missed a lower structure, and kept only abrupt ones, so any mixing or further reaction of the two crystals is left out. The structure wasn't compared with a measured one.", "definitions": "The segregation energy is that of the cell with C on the lowest site found at the interface, less that with it on the lowest found in one side's interior, both in place of Si. It is negative where the dopant prefers the interface, which reaches from about 4.9 Å under the boundary to 3.2 Å over it. The boundary is the height at which Si, below, meets C49-TiSi₂. The energies in sites count from that lowest site at the interface. Every cell is neutral and has one dopant, so in an interior too the dopants form a sheet. Its carriers can pass to the other side, 1 to 2 nm away, so that reference isn't a bulk crystal's at a set Fermi level. The shift is the doped cell's barrier for electrons less the clean cell's, from the electrostatic potential at the deep atoms of each side, so that it includes any band bending in the first 1 to 2 nm. The barrier for holes changes by as much the other way. A barrier lies between the Fermi level and a band edge of bulk Si, and is negative where the Fermi level is in that band. C was also tried in place of Ti or as an interstitial, with DFT only where the potential put that near the lowest. Sites that replace different atoms are compared at the chemical potentials that the crystals Si and TiSi₂ set.", "warnings": ["In r²SCAN the fit leaves C49-TiSi₂ under a mean tension of 3.5 GPa, which can move a misfitting dopant's energy there by tenths of an eV from a relaxed film's."], "dopant_density_in_1e14_per_cm2": 1.19, "segregation_energy_eV": {"from the interior of Si": {"r2SCAN": -0.88, "HSE06": -0.94}, "from the interior of C49-TiSi₂": {"r2SCAN": -1.51, "HSE06": -1.77}}, "electron_barrier_shift_eV": {"r2SCAN": 0.0, "HSE06": 0.0}, "lowest_site_at_the_interface": {"relaxed_in": "r2SCAN", "place": "the second atomic layer of Si", "sort": "in place of Si", "height_over_the_boundary_A": -2.9, "neighbours": "4 Si at 1.92 to 1.99 Å", "replaces_atom": 136}, "partition_energy_eV": {"inside C49-TiSi₂ less inside Si": {"r2SCAN": 0.63, "HSE06": 0.83}}, "barriers_eV": {"r2SCAN": {"clean": {"for electrons": 0.41, "for holes": 0.37}, "doped": {"for electrons": 0.41, "for holes": 0.37}}, "HSE06": {"clean": {"for electrons": 0.56, "for holes": 0.59}, "doped": {"for electrons": 0.56, "for holes": 0.59}}}, "at_a_lower_density_in_r2SCAN": {"dopant_density_in_1e14_per_cm2": 0.6, "segregation_energy_eV": {"from the interior of Si": -0.87, "from the interior of C49-TiSi₂": -1.48}, "electron_barrier_shift_eV": 0.0, "neighbours_at_the_interface": "4 Si at 1.93 to 1.99 Å"}, "sites": [{"relaxed_in": "r2SCAN", "place": "the interior of Si", "sort": "in place of Si", "height_over_the_boundary_A": -16.2, "neighbours": "4 Si at 2.00 to 2.02 Å", "replaces_atom": 59, "counts_as_the_interface": false, "energy_eV": {"r2SCAN": 0.88, "HSE06": 0.94}}, {"relaxed_in": "r2SCAN", "place": "the fifth atomic layer of Si", "sort": "in place of Si", "height_over_the_boundary_A": -8.5, "neighbours": "4 Si at 1.99 to 2.02 Å", "replaces_atom": 95, "counts_as_the_interface": false, "energy_eV": {"r2SCAN": 0.79}}, {"relaxed_in": "r2SCAN", "place": "the third atomic layer of Si", "sort": "in place of Si", "height_over_the_boundary_A": -4.7, "neighbours": "4 Si at 1.97 to 2.01 Å", "replaces_atom": 120, "counts_as_the_interface": true, "energy_eV": {"r2SCAN": 0.56, "HSE06": 0.6}, "electron_barrier_shift_eV": {"r2SCAN": 0.01, "HSE06": 0.01}}, {"relaxed_in": "r2SCAN", "place": "the second atomic layer of Si", "sort": "in place of Si", "height_over_the_boundary_A": -2.9, "neighbours": "4 Si at 1.94 to 1.98 Å", "replaces_atom": 115, "counts_as_the_interface": true, "energy_eV": {"r2SCAN": 0.24}, "electron_barrier_shift_eV": {"r2SCAN": 0.02}}, {"relaxed_in": "r2SCAN", "place": "the second atomic layer of Si", "sort": "in place of Si", "height_over_the_boundary_A": -2.9, "neighbours": "4 Si at 1.92 to 1.99 Å", "replaces_atom": 136, "counts_as_the_interface": true, "energy_eV": {"r2SCAN": 0.0, "HSE06": 0.0}, "electron_barrier_shift_eV": {"r2SCAN": 0.0, "HSE06": 0.0}}, {"relaxed_in": "r2SCAN", "place": "the first atomic layer of Si", "sort": "in place of Si", "height_over_the_boundary_A": -1.3, "neighbours": "4 Si at 1.88 to 1.94 Å", "replaces_atom": 137, "moved_off_that_site_A": 0.8, "largest_move_of_another_atom_A": 1.2, "counts_as_the_interface": true, "energy_eV": {"r2SCAN": 0.3}, "electron_barrier_shift_eV": {"r2SCAN": 0.12}}, {"relaxed_in": "r2SCAN", "place": "the first atomic layer of Si", "sort": "in place of Si", "height_over_the_boundary_A": -1.1, "neighbours": "3 Si at 1.86 to 1.89 Å and 1 Ti at 2.40 Å", "replaces_atom": 118, "moved_off_that_site_A": 0.8, "counts_as_the_interface": true, "energy_eV": {"r2SCAN": 0.11, "HSE06": 0.19}, "electron_barrier_shift_eV": {"r2SCAN": -0.11, "HSE06": -0.13}}, {"relaxed_in": "r2SCAN", "place": "the interface", "sort": "as an interstitial", "height_over_the_boundary_A": 1.1, "neighbours": "3 Si at 1.93 to 1.94 Å and 2 Ti at 2.12 to 2.16 Å", "counts_as_the_interface": true, "energy_eV": {"r2SCAN": 0.01}, "electron_barrier_shift_eV": {"r2SCAN": -0.1}}, {"relaxed_in": "r2SCAN", "place": "the interior of C49-TiSi₂", "sort": "in place of Si", "height_over_the_boundary_A": 8.8, "neighbours": "2 Si at 1.96 Å and 6 Ti at 2.51 to 2.72 Å", "replaces_atom": 197, "moved_off_that_site_A": 0.5, "counts_as_the_interface": false, "energy_eV": {"r2SCAN": 1.51, "HSE06": 1.77}}, {"relaxed_in": "r2SCAN", "place": "the interior of C49-TiSi₂", "sort": "in place of Si", "height_over_the_boundary_A": 10.0, "neighbours": "2 Si at 1.96 to 1.97 Å and 6 Ti at 2.51 to 2.64 Å", "replaces_atom": 183, "moved_off_that_site_A": 0.5, "counts_as_the_interface": false, "energy_eV": {"r2SCAN": 1.54}}], "change_in_an_electrons_potential_energy": {"about": "In r²SCAN, with the dopant on that lowest site: the median over the other atoms in slices of 4 Å, against the deep atoms of Si.", "height_over_the_boundary_A": [-30, -27, -22, -17, -13, -9, -6, -2, 2, 6, 10, 14, 16], "eV": [0.0, 0.0, 0.0, 0.0, 0.0, 0.0, -0.01, -0.04, 0.01, 0.01, 0.0, 0.0, 0.0]}, "structures": {"about": "Cartesian positions in Å, both relaxed in r²SCAN. The doped one has the lowest site at the interface, and began from PET-MAD's relaxed structure. Atoms count from 1.", "cell": [[7.6993, 5.4442, 0.0], [-7.6993, 5.4442, 0.0], [0.0, 0.0, 60.3723]], "boundary_z": 37.36, "held_atoms": [1, 2, 3, 4, 13, 14, 15, 16, 25, 26, 27, 28, 37, 38, 39, 40, 49, 50, 51, 52, 53, 54, 55, 56, 190, 191, 193, 194, 208, 209, 211, 212, 226, 227, 229, 230], "clean": ["Si -1.937 8.172 7.717", "Si -3.861 4.068 7.717", "Si 7.688 5.440 9.626", "Si -1.936 6.799 9.626", "Si 1.914 2.717 11.548", "Si -0.011 9.523 11.548", "Si 3.839 5.439 13.472", "Si 1.914 1.356 13.472", "Si -1.936 2.718 15.397", "Si 3.839 4.078 15.397", "Si -0.010 5.439 17.322", "Si 5.764 6.801 17.322", "Si 1.913 2.728 7.717", "Si -0.012 9.512 7.717", "Si 3.838 5.440 9.626", "Si 1.913 1.355 9.626", "Si -1.936 2.718 11.548", "Si 3.838 4.078 11.548", "Si -0.011 5.439 13.473", "Si 5.763 6.801 13.472", "Si 1.914 8.162 15.396", "Si -0.011 4.079 15.397", "Si -3.860 5.440 17.321", "Si 1.914 6.800 17.321", "Si 1.913 8.172 7.717", "Si -0.012 4.067 7.717", "Si -3.861 5.440 9.626", "Si 1.913 6.799 9.626", "Si -1.936 8.162 11.548", "Si -3.861 4.078 11.548", "Si 7.688 5.439 13.471", "Si -1.936 6.801 13.472", "Si 1.914 2.718 15.397", "Si -0.011 9.523 15.396", "Si 3.839 5.439 17.322", "Si 1.914 1.357 17.322", "Si -1.937 2.728 7.717", "Si 3.838 4.068 7.717", "Si -0.011 5.440 9.626", "Si 5.763 6.800 9.626", "Si 1.914 8.162 11.548", "Si -0.011 4.078 11.548", "Si -3.861 5.439 13.472", "Si 1.914 6.801 13.472", "Si -1.935 8.162 15.397", "Si -3.860 4.079 15.397", "Si 7.689 5.440 17.320", "Si -1.935 6.801 17.322", "H -1.936 7.305 6.500", "H -3.862 4.935 6.500", "H 1.913 1.861 6.501", "H -0.012 10.379 6.500", "H 1.913 7.305 6.500", "H -0.012 4.935 6.501", "H -1.936 1.861 6.501", "H 3.838 4.935 6.501", "Si 1.914 8.162 19.245", "Si -0.010 4.079 19.248", "Si -3.860 5.440 21.171", "Si 1.915 6.800 21.169", "Si -1.934 8.161 23.096", "Si -3.860 4.079 23.096", "Si 7.689 5.441 25.011", "Si -1.935 6.800 25.022", "Si 1.916 2.719 26.953", "Si -0.009 9.522 26.929", "Si 3.842 5.436 28.877", "Si 1.915 1.363 28.883", "Si -1.944 2.722 30.797", "Si 3.851 4.063 30.800", "Si -1.935 8.162 19.246", "Si -3.860 4.079 19.246", "Si 7.689 5.440 21.167", "Si -1.935 6.800 21.171", "Si 1.915 2.718 23.099", "Si -0.010 9.523 23.089", "Si 3.841 5.439 25.023", "Si 1.915 1.358 25.025", "Si -1.938 2.720 26.947", "Si 3.841 4.078 26.949", "Si -0.011 5.435 28.881", "Si 5.762 6.803 28.871", "Si 1.909 8.163 30.771", "Si -0.017 4.080 30.818", "Si -1.935 2.718 19.246", "Si 3.840 4.079 19.247", "Si -0.010 5.439 21.173", "Si 5.764 6.801 21.171", "Si 1.915 8.162 23.092", "Si -0.010 4.079 23.099", "Si -3.861 5.440 25.021", "Si 1.915 6.799 25.016", "Si -1.934 8.160 26.947", "Si -3.862 4.082 26.947", "Si 7.690 5.448 28.841", "Si -1.933 6.797 28.873", "Si 1.913 2.721 30.821", "Si -0.007 9.532 30.751", "Si 1.915 2.718 19.247", "Si -0.010 9.523 19.244", "Si 3.840 5.439 21.172", "Si 1.915 1.357 21.173", "Si -1.935 2.718 23.096", "Si 3.840 4.078 23.097", "Si -0.010 5.439 25.026", "Si 5.764 6.802 25.021", "Si 1.916 8.160 26.937", "Si -0.010 4.077 26.953", "Si -3.863 5.441 28.875", "Si 1.915 6.795 28.858", "Si -1.920 8.156 30.798", "Si -3.868 4.080 30.800", "Si -0.016 5.416 32.767", "Si -1.931 1.365 32.726", "Si 1.970 8.216 34.485", "Si 0.027 4.072 34.738", "Si -3.828 5.177 36.768", "Si 1.849 7.325 36.621", "Si -3.853 5.446 32.722", "Si 1.914 6.763 32.666", "Si -2.017 8.195 34.639", "Si -3.829 4.114 34.658", "Si 0.054 10.661 36.359", "Si -2.172 6.932 36.632", "Si -0.839 9.582 38.281", "Si 3.836 5.439 32.712", "Si 1.926 1.373 32.760", "Si -1.928 2.738 34.653", "Si 3.776 4.157 34.702", "Si 0.058 5.795 36.368", "Si -1.783 1.261 36.507", "Si -0.927 5.861 38.452", "Si -0.009 0.020 32.652", "Si -1.951 6.802 32.733", "Si 1.923 2.638 34.775", "Si -0.028 9.418 34.446", "Si 3.695 5.748 36.577", "Si -5.761 6.617 36.711", "Si -0.884 2.389 38.343", "Si 3.460 3.811 37.837", "Ti -5.907 4.203 38.712", "Ti -2.708 4.162 39.197", "Si 3.177 4.163 40.140", "Si -0.045 4.115 39.810", "Ti -4.298 4.145 41.910", "Ti -1.010 4.147 42.243", "Si 5.409 4.145 40.952", "Si 4.766 4.153 43.231", "Si 1.624 4.154 42.867", "Si 0.838 9.595 41.258", "Si -0.685 9.585 44.054", "Si -5.241 4.147 44.416", "Ti 1.734 5.842 38.792", "Ti 5.031 5.885 39.145", "Si -4.489 6.006 39.908", "Si -0.051 0.528 39.714", "Ti 3.397 5.990 41.942", "Ti 6.713 5.953 42.242", "Si -2.392 5.982 40.961", "Si -2.950 5.960 43.251", "Si -6.068 5.946 42.853", "Si 0.809 5.967 41.312", "Si -0.700 5.972 44.057", "Si 2.452 5.966 44.427", "Ti 1.697 2.385 38.980", "Ti -2.565 7.814 39.154", "Si 3.210 7.746 39.802", "Si 0.053 7.771 39.653", "Ti -4.312 7.763 41.951", "Ti -0.957 7.783 42.200", "Si -2.394 2.307 40.921", "Si -2.949 2.338 43.232", "Si 1.637 7.789 42.833", "Si 0.769 2.312 41.362", "Si -0.705 2.331 44.064", "Si 2.441 2.332 44.429", "Ti -2.641 4.148 45.071", "Ti 0.670 4.152 45.345", "Si -1.275 9.592 46.350", "Si 3.281 4.152 45.997", "Ti -0.986 4.150 48.174", "Ti 2.315 4.150 48.453", "Si 0.960 9.592 47.187", "Si 0.353 9.594 49.489", "Si 4.948 4.151 49.139", "Si -3.594 4.150 47.578", "Ti 0.708 4.150 51.285", "Ti 3.945 4.150 51.566", "Si -5.113 4.150 50.340", "Si -5.576 4.150 52.676", "Si -1.013 9.594 52.303", "Si -1.942 4.149 50.745", "Si -3.331 4.150 53.500", "Si -0.195 4.150 53.872", "Ti 5.056 5.967 45.069", "Ti 0.673 0.514 45.343", "Si -1.281 5.969 46.355", "Si -4.418 5.962 45.999", "Ti 6.713 5.965 48.174", "Ti -5.383 5.964 48.455", "Si 0.956 5.967 47.187", "Si 0.351 5.966 49.490", "Si -2.754 5.965 49.140", "Si 4.107 5.963 47.577", "Ti 0.708 0.521 51.285", "Ti -3.752 5.963 51.568", "Si 2.586 5.966 50.338", "Si 2.124 5.965 52.676", "Si -1.013 5.965 52.303", "Si 5.756 5.965 50.746", "Si 4.368 5.965 53.500", "Si -0.195 0.521 53.872", "Ti -2.647 7.779 45.061", "Ti 0.677 7.780 45.339", "Si -1.287 2.333 46.361", "Si 3.283 7.781 45.998", "Ti -0.986 7.781 48.173", "Ti 2.317 7.780 48.454", "Si 0.953 2.332 47.187", "Si 0.351 2.336 49.490", "Si -2.751 2.336 49.141", "Si -3.595 7.779 47.579", "Ti 0.707 7.780 51.285", "Ti 3.947 7.779 51.566", "Si 2.587 2.335 50.339", "Si 2.124 2.336 52.676", "Si -1.013 2.336 52.303", "Si -1.943 7.779 50.749", "Si -3.331 7.780 53.500", "Si -0.195 7.780 53.872"], "doped": ["Si -1.937 8.172 7.918", "Si -3.861 4.068 7.918", "Si 7.688 5.440 9.826", "Si -1.936 6.799 9.827", "Si 1.917 2.717 11.749", "Si -0.008 9.523 11.749", "Si 3.844 5.440 13.673", "Si 1.919 1.357 13.673", "Si -1.928 2.718 15.597", "Si 3.847 4.079 15.597", "Si 0.000 5.441 17.521", "Si 5.774 6.802 17.521", "Si 1.913 2.728 7.918", "Si -0.012 9.512 7.918", "Si 3.838 5.440 9.827", "Si 1.913 1.355 9.827", "Si -1.933 2.718 11.749", "Si 3.841 4.078 11.749", "Si -0.006 5.440 13.672", "Si 5.769 6.801 13.673", "Si 1.922 8.163 15.596", "Si -0.003 4.079 15.597", "Si -3.850 5.441 17.521", "Si 1.924 6.802 17.520", "Si 1.913 8.172 7.918", "Si -0.012 4.067 7.918", "Si -3.861 5.440 9.827", "Si 1.913 6.799 9.827", "Si -1.933 8.162 11.748", "Si -3.858 4.078 11.749", "Si 7.694 5.440 13.673", "Si -1.930 6.801 13.672", "Si 1.922 2.718 15.597", "Si -0.003 9.524 15.598", "Si 3.849 5.441 17.522", "Si 1.925 1.358 17.522", "Si -1.937 2.728 7.918", "Si 3.838 4.068 7.918", "Si -0.011 5.440 9.827", "Si 5.763 6.800 9.827", "Si 1.916 8.162 11.748", "Si -0.008 4.078 11.749", "Si -3.855 5.440 13.672", "Si 1.919 6.801 13.672", "Si -1.928 8.163 15.596", "Si -3.853 4.079 15.597", "Si 7.699 5.441 17.523", "Si -1.925 6.802 17.521", "H -1.936 7.305 6.701", "H -3.862 4.935 6.701", "H 1.913 1.861 6.701", "H -0.012 10.379 6.701", "H 1.913 7.305 6.701", "H -0.012 4.935 6.702", "H -1.936 1.861 6.701", "H 3.838 4.935 6.701", "Si 1.927 8.164 19.444", "Si 0.002 4.080 19.445", "Si -3.844 5.442 21.370", "Si 1.930 6.803 21.367", "Si -1.916 8.165 23.292", "Si -3.842 4.081 23.294", "Si 7.710 5.442 25.230", "Si -1.912 6.804 25.215", "Si 1.940 2.719 27.150", "Si 0.015 9.529 27.161", "Si 3.857 5.430 29.078", "Si 1.949 1.359 29.079", "Si -1.890 2.690 31.001", "Si 3.844 4.080 31.022", "Si -1.922 8.164 19.445", "Si -3.847 4.080 19.445", "Si 7.705 5.442 21.374", "Si -1.919 6.803 21.368", "Si 1.933 2.720 23.297", "Si 0.008 9.526 23.301", "Si 3.860 5.444 25.221", "Si 1.935 1.360 25.223", "Si -1.915 2.720 27.144", "Si 3.862 4.080 27.145", "Si 0.015 5.450 29.064", "Si 5.781 6.798 29.066", "Si 1.949 8.191 30.949", "Si 0.011 4.076 30.980", "Si -1.923 2.719 19.446", "Si 3.852 4.080 19.446", "Si 0.005 5.442 21.369", "Si 5.779 6.802 21.371", "Si 1.932 8.165 23.290", "Si 0.008 4.080 23.293", "Si -3.838 5.445 25.218", "Si 1.934 6.803 25.211", "Si -1.910 8.168 27.136", "Si -3.836 4.083 27.140", "Si 7.717 5.459 29.087", "Si -1.913 6.810 29.056", "Si 1.919 2.696 31.021", "Si 0.024 9.537 31.009", "Si 1.927 2.719 19.447", "Si 0.003 9.525 19.448", "Si 3.854 5.441 21.371", "Si 1.930 1.358 21.372", "Si -1.917 2.719 23.295", "Si 3.858 4.081 23.297", "Si 0.011 5.439 25.218", "Si 5.786 6.803 25.220", "Si 1.939 8.166 27.130", "Si 0.013 4.080 27.146", "Si -3.824 5.434 29.070", "Si 1.947 6.806 29.048", "Si -1.900 8.185 30.969", "Si -3.801 4.094 31.014", "Si 0.019 5.435 32.903", "Si -1.859 1.304 32.932", "Si 1.695 8.442 34.608", "Si 0.061 4.079 34.856", "Si -3.718 5.256 36.830", "Si 1.846 7.427 36.702", "Si -3.783 5.521 32.908", "Si 1.887 6.856 32.872", "Si -1.665 8.438 34.719", "Si -3.893 4.131 34.773", "Si 0.065 10.520 36.210", "Si -2.046 7.061 36.630", "Si -0.871 9.570 38.230", "Si 3.824 5.511 32.916", "Si 1.920 1.322 32.960", "Si -1.948 2.759 34.776", "Si 3.910 4.180 34.860", "Si 0.114 5.820 36.452", "Si -1.728 1.193 36.536", "Si -0.964 5.870 38.476", "Si 0.027 -0.164 33.062", "Si -1.858 6.885 32.918", "Si 2.001 2.650 34.911", "C 0.021 9.485 34.594", "Si 3.701 5.863 36.641", "Si -5.775 6.513 36.739", "Si -0.883 2.376 38.349", "Si 3.422 3.874 37.837", "Ti -5.940 4.192 38.707", "Ti -2.707 4.158 39.205", "Si 3.157 4.167 40.153", "Si -0.048 4.115 39.812", "Ti -4.308 4.146 41.913", "Ti -1.022 4.146 42.243", "Si 5.396 4.149 40.948", "Si 4.757 4.153 43.230", "Si 1.611 4.153 42.868", "Si 0.823 9.596 41.256", "Si -0.695 9.588 44.056", "Si -5.250 4.148 44.416", "Ti 1.713 5.859 38.824", "Ti 5.032 5.896 39.133", "Si -4.508 6.003 39.908", "Si -0.057 0.512 39.700", "Ti 3.385 5.989 41.943", "Ti 6.702 5.951 42.241", "Si -2.411 5.988 40.963", "Si -2.965 5.961 43.255", "Si -6.079 5.948 42.853", "Si 0.789 5.970 41.320", "Si -0.712 5.972 44.060", "Si 2.442 5.965 44.430", "Ti 1.686 2.378 38.966", "Ti -2.598 7.831 39.147", "Si 3.210 7.755 39.787", "Si 0.020 7.784 39.666", "Ti -4.322 7.763 41.953", "Ti -0.976 7.786 42.209", "Si -2.408 2.305 40.929", "Si -2.961 2.338 43.235", "Si 1.624 7.791 42.834", "Si 0.762 2.310 41.355", "Si -0.714 2.330 44.064", "Si 2.431 2.333 44.431", "Ti -2.650 4.148 45.072", "Ti 0.660 4.151 45.346", "Si -1.283 9.593 46.352", "Si 3.273 4.152 45.998", "Ti -0.991 4.150 48.175", "Ti 2.309 4.150 48.454", "Si 0.953 9.593 47.187", "Si 0.348 9.595 49.490", "Si 4.943 4.151 49.140", "Si -3.600 4.150 47.578", "Ti 0.706 4.150 51.286", "Ti 3.942 4.150 51.566", "Si -5.115 4.150 50.340", "Si -5.576 4.150 52.676", "Si -1.013 9.594 52.304", "Si -1.945 4.149 50.746", "Si -3.331 4.150 53.500", "Si -0.195 4.150 53.872", "Ti 5.047 5.968 45.070", "Ti 0.665 0.514 45.346", "Si -1.290 5.969 46.358", "Si -4.426 5.962 46.000", "Ti 6.708 5.966 48.175", "Ti -5.389 5.964 48.456", "Si 0.948 5.968 47.188", "Si 0.346 5.966 49.491", "Si -2.759 5.966 49.141", "Si 4.100 5.964 47.578", "Ti 0.706 0.521 51.285", "Ti -3.755 5.963 51.569", "Si 2.583 5.966 50.338", "Si 2.124 5.965 52.676", "Si -1.013 5.965 52.304", "Si 5.753 5.965 50.748", "Si 4.368 5.965 53.500", "Si -0.195 0.521 53.872", "Ti -2.656 7.780 45.064", "Ti 0.667 7.781 45.341", "Si -1.294 2.334 46.362", "Si 3.275 7.782 45.999", "Ti -0.992 7.781 48.175", "Ti 2.311 7.780 48.455", "Si 0.947 2.332 47.188", "Si 0.347 2.336 49.492", "Si -2.757 2.336 49.143", "Si -3.601 7.779 47.580", "Ti 0.705 7.780 51.285", "Ti 3.944 7.779 51.566", "Si 2.584 2.335 50.339", "Si 2.124 2.336 52.676", "Si -1.013 2.336 52.304", "Si -1.946 7.779 50.750", "Si -3.331 7.780 53.500", "Si -0.195 7.780 53.872"]}, "run_times": ["r²SCAN relaxation in our DFT code, 28 runs (230 to 231 atoms): 336 to 1,267 s each on 16 vCPUs (AMD EPYC).", "search of the dopant's sites with the learned potential PET-MAD (230 atoms): 986 s on 16 vCPUs (Intel Xeon).", "r²SCAN single point in our DFT code, 25 runs (2 to 231 atoms): 3 to 922 s each on 16 vCPUs (AMD EPYC).", "r²SCAN single point in our DFT code, 9 runs (230 to 460 atoms): 285 to 519 s each on 32 vCPUs (AMD EPYC).", "HSE06 single point in our DFT code, 6 runs (230 atoms): 313 to 803 s each on 60 vCPUs (AMD EPYC, Intel Xeon).", "HSE06 single point in our DFT code, 6 runs (230 atoms): 185 to 298 s each on 32 vCPUs (AMD EPYC).", "r²SCAN relaxation in our DFT code, 4 runs (460 atoms): 518 to 614 s each on 32 vCPUs (AMD EPYC).", "r²SCAN band edges of a bulk crystal in our DFT code, 2 runs (2 atoms): 5 s each on 16 vCPUs (AMD EPYC).", "HSE06 band edges of a bulk crystal in our DFT code (2 atoms): 7 s on 16 vCPUs (AMD EPYC)."]}